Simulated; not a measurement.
{"material": "amorphous P₀.₅Sc₀.₅O₁.₇₁N₀.₁₉ on 4H-SiC", "family": "amorphous insulators on GaN and silicon carbide", "design": {"channel": "4H-SiC", "host": "P", "guest": "Sc", "share": 0.5, "nitrogen": 0.1}, "what": "one cell of amorphous P₀.₅Sc₀.₅O₁.₇₁N₀.₁₉", "formula": "Sc19N8O64P19", "method": "Quenched from the melt with the learned potential PET-MAD, which also gave the vibrations, and relaxed with its cell in r²SCAN (our DFT code). The gap with vibrations is from one snapshot, so its difference from the gap at rest is noisy. A gap is at Γ. It passes over one filled level for every 20 anions, and up to as many empty ones that are spread over fewer than ten atoms. The optical permittivity is from r²SCAN in VASP.", "check_against_measurements": {"summary": "Barriers for holes were compared with 18 photoemission values from three groups, mostly of simple oxides on GaN. A change of insulator within one group's values was 0.63 eV off, against 1.03 eV for predicting no change, but among the metal oxides alone it was hardly better than predicting no change. Barriers for electrons failed the same check (1.6 eV off, no better than no change), and oxynitrides, the interface's own dipole and the other properties are unchecked.", "properties": {"barrier for holes": {"bar": "missed, with an error in a change of 0.63 eV, where 0.5 was allowed and predicting no change gives 1.03", "least_change_taken_as_resolved": "0.65 eV"}}, "failed": {"barrier for electrons": "an error in a change of 1.63 eV, against a bar of 0.50 and 1.60 for predicting no change"}}, "known_limit": "Against 12 measured cases on GaN and SiC, ten of this method's conduction edges were within about 0.8 eV, as often high as low. MgO's was about 3 eV too low, and that of an oxide of Al and Ti 1.5 eV too high. So a change in the barrier for electrons between insulators was no better than predicting none.", "caveats": ["By our own rule, a cell is partly crystallised if its cations' strongest Bragg peak is over half a perfect crystal's. Glassy ones have 0.15 to 0.4 of it, and some lie between.", "The hybrid's gaps of these glasses can miss those of real films by about 2 eV either way. Silica's is 9.9 eV against a measured 8.9 (Afanas'ev and Stesmans, 2000), and MgO's barriers on GaN are 2.3 eV for holes and 0.1 for electrons, against a measured 1.2 and 2.8 (Supardan and colleagues, 2019)."], "quench_ps": 13.8, "partly_crystallised": false, "density_g_cm3": 2.902, "optical_permittivity_zz": 3.081, "gap_ev": {"r2scan": 4.348, "hse06": 5.643, "dielectric_dependent_pbe0": 7.2, "dielectric_dependent_pbe0_with_vibrations": 6.75}, "cations": {"P": {"anions_around": 4.0, "median_bond_angstrom": 1.552}, "Sc": {"anions_around": 6.158, "median_bond_angstrom": 2.147}}, "largest_force_left_ev_angstrom": 0.035, "structure_from_learned_potential": {"lattice_angstrom": [[11.451, 0.0, 0.0], [0.0, 11.451, 0.0], [0.0, 0.0, 11.451]], "sites_fractional": [["O", 0.8629, 0.1952, 0.4178], ["O", 0.4813, 0.366, 0.1547], ["O", 0.5683, 0.695, 0.3918], ["O", 0.0809, 0.5396, 0.1509], ["O", 0.5065, 0.1439, 0.4048], ["P", 0.7543, 0.5883, 0.1777], ["O", 0.7838, 0.5027, 0.6809], ["O", 0.6708, 0.6806, 0.1316], ["O", 0.5198, 0.9356, 0.4776], ["Sc", 0.1924, 0.8898, 0.8875], ["N", 0.9125, 0.0518, 0.9423], ["P", 0.8356, 0.8336, 0.4977], ["O", 0.5101, 0.6557, 0.9259], ["O", 0.124, 0.3272, 0.2512], ["Sc", 0.4393, 0.9994, 0.1376], ["O", 0.383, 0.9882, 0.3126], ["P", 0.4109, 0.4426, 0.0736], ["Sc", 0.4777, 0.6791, 0.2567], ["P", 0.0373, 0.748, 0.6554], ["Sc", 0.9445, 0.0847, 0.5444], ["P", 0.8137, 0.3851, 0.0093], ["O", 0.1159, 0.8216, 0.7305], ["O", 0.1161, 0.0326, 0.568], ["P", 0.9828, 0.0872, 0.8282], ["O", 0.1809, 0.2454, 0.7031], ["O", 0.3371, 0.0566, 0.5124], ["O", 0.7117, 0.2683, 0.28], ["O", 0.7093, 0.5362, 0.289], ["O", 0.0077, 0.0244, 0.3738], ["O", 0.1794, 0.7517, 0.9979], ["O", 0.9992, 0.2271, 0.8273], ["P", 0.4355, 0.893, 0.8125], ["O", 0.3422, 0.1516, 0.1458], ["O", 0.9037, 0.5609, 0.4586], ["N", 0.4538, 0.4357, 0.9445], ["O", 0.1311, 0.4386, 0.4378], ["Sc", 0.7406, 0.1077, 0.0894], ["Sc", 0.9916, 0.1774, 0.2818], ["Sc", 0.5407, 0.2461, 0.2651], ["O", 0.2106, 0.8441, 0.4045], ["O", 0.281, 0.4138, 0.0771], ["O", 0.1419, 0.2132, 0.424], ["O", 0.9403, 0.3724, 0.0382], ["O", 0.7532, 0.3842, 0.468], ["O", 0.3482, 0.8036, 0.871], ["Sc", 0.7123, 0.572, 0.4677], ["O", 0.744, 0.2748, 0.0184], ["P", 0.8805, 0.7033, 0.8462], ["O", 0.9187, 0.0546, 0.7182], ["O", 0.9788, 0.2617, 0.6092], ["O", 0.1487, 0.2016, 0.0425], ["N", 0.7434, 0.7443, 0.5439], ["O", 0.419, 0.5727, 0.1199], ["Sc", 0.5632, 0.7801, 0.5475], ["P", 0.486, 0.5376, 0.8616], ["N", 0.94, 0.6755, 0.7242], ["Sc", 0.1165, 0.3829, 0.0805], ["Sc", 0.1856, 0.0222, 0.4052], ["P", 0.7364, 0.5276, 0.8021], ["O", 0.9059, 0.3622, 0.3015], ["O", 0.3428, 0.9873, 0.779], ["O", 0.6089, 0.4898, 0.8077], ["Sc", 0.939, 0.9224, 0.2485], ["Sc", 0.348, 0.7159, 0.0321], ["O", 0.5217, 0.3901, 0.3893], ["Sc", 0.2359, 0.0832, 0.6696], ["O", 0.5028, 0.8429, 0.7118], ["N", 0.3676, 0.4619, 0.5498], ["O", 0.0859, 0.8106, 0.2253], ["Sc", 0.9508, 0.5161, 0.6182], ["P", 0.1859, 0.7641, 0.3016], ["O", 0.4772, 0.8161, 0.1129], ["O", 0.9734, 0.8165, 0.5554], ["P", 0.8657, 0.9249, 0.9775], ["O", 0.8785, 0.8411, 0.8614], ["O", 0.3665, 0.5493, 0.3505], ["O", 0.8057, 0.4333, 0.8795], ["P", 0.0557, 0.2908, 0.7131], ["P", 0.8008, 0.3078, 0.3732], ["Sc", 0.039, 0.6932, 0.0838], ["P", 0.2199, 0.1104, 0.1071], ["P", 0.4045, 0.438, 0.4167], ["P", 0.1772, 0.3297, 0.3746], ["O", 0.8161, 0.9617, 0.5269], ["O", 0.3145, 0.3361, 0.3699], ["O", 0.7515, 0.4851, 0.0816], ["O", 0.1107, 0.0405, 0.8247], ["P", 0.435, 0.5672, 0.6221], ["O", 0.1027, 0.6436, 0.5968], ["N", 0.7374, 0.929, 0.0257], ["Sc", 0.9928, 0.5244, 0.3125], ["O", 0.0508, 0.4211, 0.7361], ["N", 0.7479, 0.657, 0.852], ["O", 0.2955, 0.7436, 0.2271], ["O", 0.1475, 0.0754, 0.218], ["P", 0.4429, 0.0305, 0.4281], ["O", 0.5163, 0.9324, 0.9119], ["O", 0.1393, 0.6481, 0.3537], ["O", 0.8778, 0.0813, 0.1921], ["O", 0.2513, 0.996, 0.0373], ["Sc", 0.2385, 0.5972, 0.4937], ["O", 0.578, 0.0981, 0.1571], ["O", 0.3754, 0.6808, 0.5696], ["Sc", 0.6165, 0.7936, 0.9956], ["O", 0.8807, 0.6289, 0.1925], ["O", 0.9496, 0.6477, 0.9443], ["O", 0.9504, 0.8645, 0.0659], ["O", 0.5655, 0.5821, 0.5913], ["O", 0.8627, 0.8217, 0.3653], ["N", 0.4037, 0.5557, 0.7543]]}, "structure_after_r2scan": {"lattice_angstrom": [[11.495, 0.101, 0.066], [0.101, 11.181, -0.277], [0.066, -0.277, 11.488]], "sites_fractional": [["O", 0.8675, 0.1993, 0.4189], ["O", 0.4848, 0.3533, 0.1425], ["O", 0.5648, 0.6977, 0.3938], ["O", 0.0826, 0.5404, 0.1425], ["O", 0.5009, 0.1509, 0.4064], ["P", 0.7547, 0.5907, 0.1754], ["O", 0.7908, 0.4886, 0.6783], ["O", 0.6703, 0.6879, 0.1377], ["O", 0.5192, 0.9428, 0.4804], ["Sc", 0.1917, 0.8828, 0.8849], ["N", 0.9124, 0.0537, 0.943], ["P", 0.8326, 0.8381, 0.4997], ["O", 0.5164, 0.6489, 0.9294], ["O", 0.1203, 0.343, 0.2583], ["Sc", 0.4413, 0.997, 0.1249], ["O", 0.3804, 0.9876, 0.3151], ["P", 0.4134, 0.4322, 0.0664], ["Sc", 0.4811, 0.6814, 0.2545], ["P", 0.029, 0.7476, 0.6536], ["Sc", 0.9452, 0.089, 0.5462], ["P", 0.8152, 0.3817, 0.0052], ["O", 0.1083, 0.8203, 0.7316], ["O", 0.117, 0.0372, 0.5693], ["P", 0.9835, 0.0894, 0.8308], ["O", 0.1784, 0.2507, 0.7121], ["O", 0.3348, 0.0624, 0.5162], ["O", 0.7122, 0.2527, 0.2762], ["O", 0.7096, 0.5361, 0.2831], ["O", 0.0104, 0.0221, 0.3767], ["O", 0.1822, 0.742, 0.9893], ["O", 0.9974, 0.2335, 0.834], ["P", 0.4372, 0.9008, 0.8253], ["O", 0.337, 0.1484, 0.1449], ["O", 0.9022, 0.5565, 0.4539], ["N", 0.4543, 0.4266, 0.9354], ["O", 0.1322, 0.4437, 0.4543], ["Sc", 0.7412, 0.1122, 0.1035], ["Sc", 0.9986, 0.1767, 0.2827], ["Sc", 0.537, 0.2456, 0.266], ["O", 0.2137, 0.8309, 0.4064], ["O", 0.2844, 0.4016, 0.07], ["O", 0.1464, 0.2154, 0.4196], ["O", 0.9402, 0.3742, 0.037], ["O", 0.7445, 0.3866, 0.4594], ["O", 0.3541, 0.8038, 0.8735], ["Sc", 0.7091, 0.5764, 0.4625], ["O", 0.7469, 0.2706, 0.0194], ["P", 0.8793, 0.6973, 0.8416], ["O", 0.9226, 0.0578, 0.7186], ["O", 0.9797, 0.2768, 0.6171], ["O", 0.1375, 0.1919, 0.0549], ["N", 0.7404, 0.7505, 0.5454], ["O", 0.4218, 0.5652, 0.118], ["Sc", 0.5624, 0.7893, 0.5536], ["P", 0.4909, 0.5298, 0.8583], ["N", 0.9331, 0.6711, 0.7154], ["Sc", 0.1185, 0.379, 0.0775], ["Sc", 0.1892, 0.0191, 0.4073], ["P", 0.7399, 0.5155, 0.7982], ["O", 0.9001, 0.3576, 0.2925], ["O", 0.3429, 0.9906, 0.7857], ["O", 0.6122, 0.4784, 0.7999], ["Sc", 0.9363, 0.9182, 0.2519], ["Sc", 0.349, 0.7093, 0.0297], ["O", 0.5213, 0.4005, 0.3806], ["Sc", 0.2348, 0.0841, 0.6759], ["O", 0.5185, 0.8532, 0.7301], ["N", 0.3675, 0.4742, 0.5455], ["O", 0.085, 0.8067, 0.2256], ["Sc", 0.9562, 0.5016, 0.6075], ["P", 0.1851, 0.7555, 0.296], ["O", 0.477, 0.8115, 0.114], ["O", 0.9673, 0.8236, 0.5603], ["P", 0.8676, 0.926, 0.9781], ["O", 0.8753, 0.8388, 0.8603], ["O", 0.3654, 0.5604, 0.3493], ["O", 0.8052, 0.4188, 0.8743], ["P", 0.0544, 0.3008, 0.7253], ["P", 0.799, 0.3045, 0.3671], ["Sc", 0.04, 0.6914, 0.0743], ["P", 0.2164, 0.102, 0.1117], ["P", 0.4032, 0.448, 0.4124], ["P", 0.178, 0.3368, 0.3789], ["O", 0.812, 0.9715, 0.5255], ["O", 0.3146, 0.3433, 0.3649], ["O", 0.7483, 0.4901, 0.0717], ["O", 0.1118, 0.0422, 0.8272], ["P", 0.4364, 0.5761, 0.6249], ["O", 0.0976, 0.6438, 0.5883], ["N", 0.7401, 0.9292, 0.0298], ["Sc", 0.9928, 0.5226, 0.3068], ["O", 0.0488, 0.4339, 0.7535], ["N", 0.7485, 0.6495, 0.8529], ["O", 0.2931, 0.7396, 0.2174], ["O", 0.1501, 0.067, 0.2236], ["P", 0.44, 0.0353, 0.4291], ["O", 0.5049, 0.9459, 0.934], ["O", 0.1406, 0.6382, 0.3447], ["O", 0.8833, 0.0791, 0.1964], ["O", 0.2467, 0.9854, 0.0366], ["Sc", 0.2414, 0.6176, 0.4922], ["O", 0.5752, 0.0951, 0.1585], ["O", 0.3766, 0.6954, 0.5834], ["Sc", 0.6199, 0.7906, 0.998], ["O", 0.8807, 0.6291, 0.1891], ["O", 0.9526, 0.6429, 0.9342], ["O", 0.9543, 0.8655, 0.0622], ["O", 0.5661, 0.589, 0.5929], ["O", 0.8629, 0.8171, 0.3683], ["N", 0.4082, 0.5559, 0.7554]]}, "run_times": ["r²SCAN and HSE06 on the channel's crystal in our DFT code (8 atoms): 8 s on 16 vCPUs (Intel Xeon).", "melt, quench and vibrations of the glass with PET-MAD, 6 runs (110 atoms): 1,606 to 2,238 s each on 4 vCPUs (AMD EPYC).", "r²SCAN relaxation of the glass in our DFT code, 6 runs (110 atoms): 210 to 949 s each on 16 vCPUs (AMD EPYC).", "levels of the glass in our DFT code, once with HSE06 and twice with dielectric-dependent PBE0, 6 runs (110 atoms): 282 to 519 s each on 16 vCPUs (AMD EPYC, Intel Xeon).", "melt and quench of the insulator on the channel with PET-MAD, 10 runs (284 atoms): 813 to 2,156 s each on 16 vCPUs (AMD EPYC, Intel Xeon).", "r²SCAN relaxation of the stack in our DFT code, 10 runs (380 atoms): 261 to 883 s each on 16 vCPUs (AMD EPYC, Intel Xeon)."]}